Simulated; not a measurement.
{"series": "Gases splitting across Ge–Ge in amorphous GeSe", "what_changes": "the gas", "about": "These values are gathered from the members' own records, and the series may have further members that aren't given here. A pair of members is compared in the methods that have both. The methods disagree on it if two put it in opposite orders, each by more than any stated margin, and it's otherwise too close to tell if one is within that margin. Signs are counted likewise. A percentage is null where the mean size is within the margin. Agreement between methods doesn't show that they're right.", "quantities": [{"quantity": "the lowest top over the free gas, in eV", "methods_and_checks": ["Plane-wave PAW DFT in VASP 6.6.1, at Γ, in periodic amorphous cells with no surface, which a learned potential quenched or annealed and DFT relaxed. The learned potential PET-MAD searched the bonds, and r²SCAN+rVV10 repeated a few. The other methods are single points at its structures. A molecule H–Y splits across a bond M–X, to give M–Y and X–H. It reacts, with no second one to help it, and energies have no zero-point term. A top is a path's highest saddle, and its barrier counts from the lowest minimum found before it, inside the film. A lowest value is among the few bonds that DFT repeated, and a typical one is a mean over about three near the potential's median. Energies over the free gas include the strain of making room in a cell of fixed volume, which a surface would spare, and which can outweigh the bonds' own energies in a dense film or for a large molecule. At a metal, Y usually ends among several cations, of which M is only one and needn't be the nearest, so a film's different bonds can give much the same products. In a silicate X may have no second Si, so that the reaction there cuts no bridge between two Si. These reactions missed our thin check against measurements: the lowest energies of reaction were about 1.1 eV (530%) too low, the measured ones lay between our lowest and typical ones, and one of three orders was wrong. In small molecules all four functionals put such tops about 0.2 eV (15%) under CCSD(T)'s, so their agreement doesn't bound the error. A typical value is also unsure by about 0.2 eV (11 to 27%), from the choice of bonds. In films with a metal, a harder search moved values by up to 0.4 eV (about half their size), and a large molecule's typical ones by far more."], "members": [{"member": "H₂", "r²SCAN+rVV10": 0.86, "r²SCAN": 0.96, "rev-vdW-DF2": 0.76, "PBE0-D3(BJ)": 0.55}, {"member": "NH₃", "r²SCAN+rVV10": 1.02, "r²SCAN": 1.26, "rev-vdW-DF2": 1.17, "PBE0-D3(BJ)": 1.05}, {"member": "H₂O", "r²SCAN+rVV10": 0.41, "r²SCAN": 0.61, "rev-vdW-DF2": 0.34, "PBE0-D3(BJ)": 0.45}, {"member": "CH₃OH", "note": "The path's stretches weren't all joined by saddles' own descents, so it may have a further hump.", "r²SCAN+rVV10": 1.21, "r²SCAN": 1.62, "rev-vdW-DF2": 1.27, "PBE0-D3(BJ)": 1.17}, {"member": "HF", "r²SCAN+rVV10": 0.55, "r²SCAN": 0.71, "rev-vdW-DF2": 0.41, "PBE0-D3(BJ)": 0.64}, {"member": "H₂S", "note": "With the gas taken from the path's start, the film relaxes to a form 0.55 eV over its first, so energies over the bare film may be too high by as much, and the barrier off by as much.", "r²SCAN+rVV10": 0.87, "r²SCAN": 1.22, "rev-vdW-DF2": 0.72, "PBE0-D3(BJ)": 0.76}, {"member": "HCl", "note": "Of the 6 bonds studied, the molecule splits at another bond first at 1. M and X stay bonded.", "r²SCAN+rVV10": 0.7, "r²SCAN": 0.99, "rev-vdW-DF2": 0.83, "PBE0-D3(BJ)": 0.74}], "agreement": {"margin": 0.1, "all methods": {"on_each_member's_sign": {"agree": 7, "disagree": 0}, "on_each_pair's_order": {"agree": 12, "disagree": 2, "too_close_to_tell": 7}}, "r²SCAN against r²SCAN+rVV10": {"on_each_member's_sign": {"agree": 7, "disagree": 0}, "on_each_pair's_order": {"agree": 17, "disagree": 0, "too_close_to_tell": 4}, "mean_difference": 0.25, "mean_absolute_difference_as_percent_of_the_mean_size": 31.1, "mean_absolute_difference_in_changes_between_members_as_percent_of_their_mean_size": 39.9}, "rev-vdW-DF2 against r²SCAN+rVV10": {"on_each_member's_sign": {"agree": 7, "disagree": 0}, "on_each_pair's_order": {"agree": 16, "disagree": 1, "too_close_to_tell": 4}, "mean_difference": -0.0171, "mean_absolute_difference_as_percent_of_the_mean_size": 14.2, "mean_absolute_difference_in_changes_between_members_as_percent_of_their_mean_size": 45.6}, "PBE0-D3(BJ) against r²SCAN+rVV10": {"on_each_member's_sign": {"agree": 7, "disagree": 0}, "on_each_pair's_order": {"agree": 15, "disagree": 1, "too_close_to_tell": 5}, "mean_difference": -0.0371, "mean_absolute_difference_as_percent_of_the_mean_size": 11.7, "mean_absolute_difference_in_changes_between_members_as_percent_of_their_mean_size": 45.0}}}, {"quantity": "the barrier at the bond with the lowest top, in eV", "methods_and_checks": ["Plane-wave PAW DFT in VASP 6.6.1, at Γ, in periodic amorphous cells with no surface, which a learned potential quenched or annealed and DFT relaxed. The learned potential PET-MAD searched the bonds, and r²SCAN+rVV10 repeated a few. The other methods are single points at its structures. A molecule H–Y splits across a bond M–X, to give M–Y and X–H. It reacts, with no second one to help it, and energies have no zero-point term. A top is a path's highest saddle, and its barrier counts from the lowest minimum found before it, inside the film. A lowest value is among the few bonds that DFT repeated, and a typical one is a mean over about three near the potential's median. Energies over the free gas include the strain of making room in a cell of fixed volume, which a surface would spare, and which can outweigh the bonds' own energies in a dense film or for a large molecule. At a metal, Y usually ends among several cations, of which M is only one and needn't be the nearest, so a film's different bonds can give much the same products. In a silicate X may have no second Si, so that the reaction there cuts no bridge between two Si. These reactions missed our thin check against measurements: the lowest energies of reaction were about 1.1 eV (530%) too low, the measured ones lay between our lowest and typical ones, and one of three orders was wrong. In small molecules all four functionals put such tops about 0.2 eV (15%) under CCSD(T)'s, so their agreement doesn't bound the error. A typical value is also unsure by about 0.2 eV (11 to 27%), from the choice of bonds. In films with a metal, a harder search moved values by up to 0.4 eV (about half their size), and a large molecule's typical ones by far more."], "members": [{"member": "H₂", "r²SCAN+rVV10": 0.41, "r²SCAN": 0.41, "rev-vdW-DF2": 0.31, "PBE0-D3(BJ)": 0.22}, {"member": "NH₃", "r²SCAN+rVV10": 1.11, "r²SCAN": 1.11, "rev-vdW-DF2": 1.11, "PBE0-D3(BJ)": 1.13}, {"member": "H₂O", "r²SCAN+rVV10": 0.94, "r²SCAN": 0.95, "rev-vdW-DF2": 0.86, "PBE0-D3(BJ)": 0.93}, {"member": "CH₃OH", "note": "The path's stretches weren't all joined by saddles' own descents, so it may have a further hump.", "r²SCAN+rVV10": 0.64, "r²SCAN": 0.63, "rev-vdW-DF2": 0.67, "PBE0-D3(BJ)": 0.58}, {"member": "HF", "r²SCAN+rVV10": 0.69, "r²SCAN": 0.7, "rev-vdW-DF2": 0.5, "PBE0-D3(BJ)": 0.7}, {"member": "H₂S", "note": "With the gas taken from the path's start, the film relaxes to a form 0.55 eV over its first, so energies over the bare film may be too high by as much, and the barrier off by as much.", "r²SCAN+rVV10": 0.51, "r²SCAN": 0.5, "rev-vdW-DF2": 0.52, "PBE0-D3(BJ)": 0.5}, {"member": "HCl", "note": "Of the 6 bonds studied, the molecule splits at another bond first at 1. M and X stay bonded.", "r²SCAN+rVV10": 0.67, "r²SCAN": 0.67, "rev-vdW-DF2": 0.82, "PBE0-D3(BJ)": 0.79}], "agreement": {"margin": 0.1, "all methods": {"on_each_member's_sign": {"agree": 7, "disagree": 0}, "on_each_pair's_order": {"agree": 14, "disagree": 1, "too_close_to_tell": 6}}, "r²SCAN against r²SCAN+rVV10": {"on_each_member's_sign": {"agree": 7, "disagree": 0}, "on_each_pair's_order": {"agree": 17, "disagree": 0, "too_close_to_tell": 4}, "mean_difference": 0.0, "mean_absolute_difference_as_percent_of_the_mean_size": 0.8, "mean_absolute_difference_in_changes_between_members_as_percent_of_their_mean_size": 3.3}, "rev-vdW-DF2 against r²SCAN+rVV10": {"on_each_member's_sign": {"agree": 7, "disagree": 0}, "on_each_pair's_order": {"agree": 15, "disagree": 0, "too_close_to_tell": 6}, "mean_difference": -0.0257, "mean_absolute_difference_as_percent_of_the_mean_size": 11.3, "mean_absolute_difference_in_changes_between_members_as_percent_of_their_mean_size": 45.5}, "PBE0-D3(BJ) against r²SCAN+rVV10": {"on_each_member's_sign": {"agree": 7, "disagree": 0}, "on_each_pair's_order": {"agree": 16, "disagree": 0, "too_close_to_tell": 5}, "mean_difference": -0.0171, "mean_absolute_difference_as_percent_of_the_mean_size": 8.5, "mean_absolute_difference_in_changes_between_members_as_percent_of_their_mean_size": 36.9}}}, {"quantity": "the lowest energy of reaction, in eV", "methods_and_checks": ["Plane-wave PAW DFT in VASP 6.6.1, at Γ, in periodic amorphous cells with no surface, which a learned potential quenched or annealed and DFT relaxed. The learned potential PET-MAD searched the bonds, and r²SCAN+rVV10 repeated a few. The other methods are single points at its structures. A molecule H–Y splits across a bond M–X, to give M–Y and X–H. It reacts, with no second one to help it, and energies have no zero-point term. A top is a path's highest saddle, and its barrier counts from the lowest minimum found before it, inside the film. A lowest value is among the few bonds that DFT repeated, and a typical one is a mean over about three near the potential's median. Energies over the free gas include the strain of making room in a cell of fixed volume, which a surface would spare, and which can outweigh the bonds' own energies in a dense film or for a large molecule. At a metal, Y usually ends among several cations, of which M is only one and needn't be the nearest, so a film's different bonds can give much the same products. In a silicate X may have no second Si, so that the reaction there cuts no bridge between two Si. These reactions missed our thin check against measurements: the lowest energies of reaction were about 1.1 eV (530%) too low, the measured ones lay between our lowest and typical ones, and one of three orders was wrong. In small molecules all four functionals put such tops about 0.2 eV (15%) under CCSD(T)'s, so their agreement doesn't bound the error. A typical value is also unsure by about 0.2 eV (11 to 27%), from the choice of bonds. In films with a metal, a harder search moved values by up to 0.4 eV (about half their size), and a large molecule's typical ones by far more."], "members": [{"member": "H₂", "r²SCAN+rVV10": 0.21, "r²SCAN": 0.3, "rev-vdW-DF2": 0.4, "PBE0-D3(BJ)": 0.09}, {"member": "NH₃", "r²SCAN+rVV10": 0.38, "r²SCAN": 0.61, "rev-vdW-DF2": 0.59, "PBE0-D3(BJ)": 0.29}, {"member": "H₂O", "r²SCAN+rVV10": -0.02, "r²SCAN": 0.17, "rev-vdW-DF2": 0.2, "PBE0-D3(BJ)": 0.01}, {"member": "CH₃OH", "r²SCAN+rVV10": 0.59, "r²SCAN": 0.99, "rev-vdW-DF2": 0.68, "PBE0-D3(BJ)": 0.63}, {"member": "HF", "r²SCAN+rVV10": -0.26, "r²SCAN": -0.13, "rev-vdW-DF2": -0.2, "PBE0-D3(BJ)": -0.06}, {"member": "H₂S", "r²SCAN+rVV10": 0.4, "r²SCAN": 0.73, "rev-vdW-DF2": 0.49, "PBE0-D3(BJ)": 0.15}, {"member": "HCl", "r²SCAN+rVV10": -0.42, "r²SCAN": -0.16, "rev-vdW-DF2": -0.4, "PBE0-D3(BJ)": -0.41}], "agreement": {"margin": 0.1, "all methods": {"on_each_member's_sign": {"agree": 4, "disagree": 0, "too_close_to_tell": 3}, "on_each_pair's_order": {"agree": 15, "disagree": 1, "too_close_to_tell": 5}}, "r²SCAN against r²SCAN+rVV10": {"on_each_member's_sign": {"agree": 6, "disagree": 0, "too_close_to_tell": 1}, "on_each_pair's_order": {"agree": 19, "disagree": 0, "too_close_to_tell": 2}, "mean_difference": 0.233, "mean_absolute_difference_as_percent_of_the_mean_size": 71.5, "mean_absolute_difference_in_changes_between_members_as_percent_of_their_mean_size": 29.5}, "rev-vdW-DF2 against r²SCAN+rVV10": {"on_each_member's_sign": {"agree": 6, "disagree": 0, "too_close_to_tell": 1}, "on_each_pair's_order": {"agree": 18, "disagree": 0, "too_close_to_tell": 3}, "mean_difference": 0.126, "mean_absolute_difference_as_percent_of_the_mean_size": 38.6, "mean_absolute_difference_in_changes_between_members_as_percent_of_their_mean_size": 21.1}, "PBE0-D3(BJ) against r²SCAN+rVV10": {"on_each_member's_sign": {"agree": 4, "disagree": 0, "too_close_to_tell": 3}, "on_each_pair's_order": {"agree": 17, "disagree": 0, "too_close_to_tell": 4}, "mean_difference": -0.0257, "mean_absolute_difference_as_percent_of_the_mean_size": 32.5, "mean_absolute_difference_in_changes_between_members_as_percent_of_their_mean_size": 37.7}}}, {"quantity": "a typical top over the free gas, in eV", "methods_and_checks": ["Plane-wave PAW DFT in VASP 6.6.1, at Γ, in periodic amorphous cells with no surface, which a learned potential quenched or annealed and DFT relaxed. The learned potential PET-MAD searched the bonds, and r²SCAN+rVV10 repeated a few. The other methods are single points at its structures. A molecule H–Y splits across a bond M–X, to give M–Y and X–H. It reacts, with no second one to help it, and energies have no zero-point term. A top is a path's highest saddle, and its barrier counts from the lowest minimum found before it, inside the film. A lowest value is among the few bonds that DFT repeated, and a typical one is a mean over about three near the potential's median. Energies over the free gas include the strain of making room in a cell of fixed volume, which a surface would spare, and which can outweigh the bonds' own energies in a dense film or for a large molecule. At a metal, Y usually ends among several cations, of which M is only one and needn't be the nearest, so a film's different bonds can give much the same products. In a silicate X may have no second Si, so that the reaction there cuts no bridge between two Si. These reactions missed our thin check against measurements: the lowest energies of reaction were about 1.1 eV (530%) too low, the measured ones lay between our lowest and typical ones, and one of three orders was wrong. In small molecules all four functionals put such tops about 0.2 eV (15%) under CCSD(T)'s, so their agreement doesn't bound the error. A typical value is also unsure by about 0.2 eV (11 to 27%), from the choice of bonds. In films with a metal, a harder search moved values by up to 0.4 eV (about half their size), and a large molecule's typical ones by far more."], "members": [{"member": "H₂", "note": "It's over 3 bonds. The potential found a path of this reaction's own at only 9 of 24 random bonds. A doubt at one of them: With the gas taken from the path's start, the film relaxes to a form 0.81 eV over its first, so energies over the bare film may be too high by as much, and the barrier off by as much. The path's stretches weren't all joined by saddles' own descents, so it may have a further hump.", "r²SCAN+rVV10": 1.37, "r²SCAN": 1.47, "rev-vdW-DF2": 1.2, "PBE0-D3(BJ)": 1.42}, {"member": "NH₃", "note": "It's over 3 bonds. The potential found a path of this reaction's own at only 5 of 24 random bonds. M and X stay bonded at 1 of them. A doubt at one of them: With the gas taken from the path's start, the film relaxes to a form 1.08 eV over its first, so energies over the bare film may be too high by as much, and the barrier off by as much.", "r²SCAN+rVV10": 2.23, "r²SCAN": 2.48, "rev-vdW-DF2": 2.27, "PBE0-D3(BJ)": 2.35}, {"member": "H₂O", "note": "It's over 3 bonds. The potential found a path of this reaction's own at only 10 of 24 random bonds. M and X stay bonded at 1 of them. A doubt at one of them: With the gas taken from the path's start, the film relaxes to a form 0.68 eV over its first, so energies over the bare film may be too high by as much, and the barrier off by as much.", "r²SCAN+rVV10": 1.69, "r²SCAN": 1.89, "rev-vdW-DF2": 1.72, "PBE0-D3(BJ)": 1.86}, {"member": "CH₃OH", "note": "It's over 3 bonds. The potential found a path of this reaction's own at only 6 of 24 random bonds. M and X stay bonded at 1 of them. A doubt at one of them: With the gas taken from the path's start, the film relaxes to a form 0.48 eV over its first, so energies over the bare film may be too high by as much, and the barrier off by as much.", "r²SCAN+rVV10": 2.0, "r²SCAN": 2.41, "rev-vdW-DF2": 2.05, "PBE0-D3(BJ)": 2.18}, {"member": "HF", "note": "It's over 3 bonds. The potential found a path of this reaction's own at only 8 of 24 random bonds.", "r²SCAN+rVV10": 1.45, "r²SCAN": 1.61, "rev-vdW-DF2": 1.38, "PBE0-D3(BJ)": 1.7}, {"member": "H₂S", "note": "It's over 3 bonds. The potential found a path of this reaction's own at only 5 of 24 random bonds. M and X stay bonded at 1 of them. A doubt at one of them: With the gas taken from the path's start, the film relaxes to a form 0.49 eV over its first, so energies over the bare film may be too high by as much, and the barrier off by as much.", "r²SCAN+rVV10": 1.6, "r²SCAN": 1.95, "rev-vdW-DF2": 1.47, "PBE0-D3(BJ)": 1.6}, {"member": "HCl", "note": "It's over 3 bonds. The potential found a path of this reaction's own at only 5 of 24 random bonds. A doubt at one of them: The path's stretches weren't all joined by saddles' own descents, so it may have a further hump.", "r²SCAN+rVV10": 1.71, "r²SCAN": 2.0, "rev-vdW-DF2": 1.5, "PBE0-D3(BJ)": 1.77}], "agreement": {"margin": 0.1, "all methods": {"on_each_member's_sign": {"agree": 7, "disagree": 0}, "on_each_pair's_order": {"agree": 14, "disagree": 1, "too_close_to_tell": 6}}, "r²SCAN against r²SCAN+rVV10": {"on_each_member's_sign": {"agree": 7, "disagree": 0}, "on_each_pair's_order": {"agree": 16, "disagree": 0, "too_close_to_tell": 5}, "mean_difference": 0.251, "mean_absolute_difference_as_percent_of_the_mean_size": 14.6, "mean_absolute_difference_in_changes_between_members_as_percent_of_their_mean_size": 36.9}, "rev-vdW-DF2 against r²SCAN+rVV10": {"on_each_member's_sign": {"agree": 7, "disagree": 0}, "on_each_pair's_order": {"agree": 16, "disagree": 0, "too_close_to_tell": 5}, "mean_difference": -0.0657, "mean_absolute_difference_as_percent_of_the_mean_size": 5.8, "mean_absolute_difference_in_changes_between_members_as_percent_of_their_mean_size": 35.9}, "PBE0-D3(BJ) against r²SCAN+rVV10": {"on_each_member's_sign": {"agree": 7, "disagree": 0}, "on_each_pair's_order": {"agree": 16, "disagree": 0, "too_close_to_tell": 5}, "mean_difference": 0.119, "mean_absolute_difference_as_percent_of_the_mean_size": 6.9, "mean_absolute_difference_in_changes_between_members_as_percent_of_their_mean_size": 29.6}}}, {"quantity": "a typical barrier, in eV", "methods_and_checks": ["Plane-wave PAW DFT in VASP 6.6.1, at Γ, in periodic amorphous cells with no surface, which a learned potential quenched or annealed and DFT relaxed. The learned potential PET-MAD searched the bonds, and r²SCAN+rVV10 repeated a few. The other methods are single points at its structures. A molecule H–Y splits across a bond M–X, to give M–Y and X–H. It reacts, with no second one to help it, and energies have no zero-point term. A top is a path's highest saddle, and its barrier counts from the lowest minimum found before it, inside the film. A lowest value is among the few bonds that DFT repeated, and a typical one is a mean over about three near the potential's median. Energies over the free gas include the strain of making room in a cell of fixed volume, which a surface would spare, and which can outweigh the bonds' own energies in a dense film or for a large molecule. At a metal, Y usually ends among several cations, of which M is only one and needn't be the nearest, so a film's different bonds can give much the same products. In a silicate X may have no second Si, so that the reaction there cuts no bridge between two Si. These reactions missed our thin check against measurements: the lowest energies of reaction were about 1.1 eV (530%) too low, the measured ones lay between our lowest and typical ones, and one of three orders was wrong. In small molecules all four functionals put such tops about 0.2 eV (15%) under CCSD(T)'s, so their agreement doesn't bound the error. A typical value is also unsure by about 0.2 eV (11 to 27%), from the choice of bonds. In films with a metal, a harder search moved values by up to 0.4 eV (about half their size), and a large molecule's typical ones by far more."], "members": [{"member": "H₂", "note": "It's over 3 bonds. The potential found a path of this reaction's own at only 9 of 24 random bonds. A doubt at one of them: With the gas taken from the path's start, the film relaxes to a form 0.81 eV over its first, so energies over the bare film may be too high by as much, and the barrier off by as much. The path's stretches weren't all joined by saddles' own descents, so it may have a further hump.", "r²SCAN+rVV10": 1.15, "r²SCAN": 1.16, "rev-vdW-DF2": 0.95, "PBE0-D3(BJ)": 1.29}, {"member": "NH₃", "note": "It's over 3 bonds. The potential found a path of this reaction's own at only 5 of 24 random bonds. M and X stay bonded at 1 of them. A doubt at one of them: With the gas taken from the path's start, the film relaxes to a form 1.08 eV over its first, so energies over the bare film may be too high by as much, and the barrier off by as much.", "r²SCAN+rVV10": 2.0, "r²SCAN": 2.0, "rev-vdW-DF2": 1.98, "PBE0-D3(BJ)": 2.11}, {"member": "H₂O", "note": "It's over 3 bonds. The potential found a path of this reaction's own at only 10 of 24 random bonds. M and X stay bonded at 1 of them. A doubt at one of them: With the gas taken from the path's start, the film relaxes to a form 0.68 eV over its first, so energies over the bare film may be too high by as much, and the barrier off by as much.", "r²SCAN+rVV10": 2.08, "r²SCAN": 2.08, "rev-vdW-DF2": 2.11, "PBE0-D3(BJ)": 2.18}, {"member": "CH₃OH", "note": "It's over 3 bonds. The potential found a path of this reaction's own at only 6 of 24 random bonds. M and X stay bonded at 1 of them. A doubt at one of them: With the gas taken from the path's start, the film relaxes to a form 0.48 eV over its first, so energies over the bare film may be too high by as much, and the barrier off by as much.", "r²SCAN+rVV10": 2.02, "r²SCAN": 2.02, "rev-vdW-DF2": 2.0, "PBE0-D3(BJ)": 2.12}, {"member": "HF", "note": "It's over 3 bonds. The potential found a path of this reaction's own at only 8 of 24 random bonds.", "r²SCAN+rVV10": 1.63, "r²SCAN": 1.63, "rev-vdW-DF2": 1.47, "PBE0-D3(BJ)": 1.79}, {"member": "H₂S", "note": "It's over 3 bonds. The potential found a path of this reaction's own at only 5 of 24 random bonds. M and X stay bonded at 1 of them. A doubt at one of them: With the gas taken from the path's start, the film relaxes to a form 0.49 eV over its first, so energies over the bare film may be too high by as much, and the barrier off by as much.", "r²SCAN+rVV10": 0.82, "r²SCAN": 0.82, "rev-vdW-DF2": 0.73, "PBE0-D3(BJ)": 0.89}, {"member": "HCl", "note": "It's over 3 bonds. The potential found a path of this reaction's own at only 5 of 24 random bonds. A doubt at one of them: The path's stretches weren't all joined by saddles' own descents, so it may have a further hump.", "r²SCAN+rVV10": 1.47, "r²SCAN": 1.48, "rev-vdW-DF2": 1.24, "PBE0-D3(BJ)": 1.59}], "agreement": {"margin": 0.1, "all methods": {"on_each_member's_sign": {"agree": 7, "disagree": 0}, "on_each_pair's_order": {"agree": 18, "disagree": 0, "too_close_to_tell": 3}}, "r²SCAN against r²SCAN+rVV10": {"on_each_member's_sign": {"agree": 7, "disagree": 0}, "on_each_pair's_order": {"agree": 18, "disagree": 0, "too_close_to_tell": 3}, "mean_difference": 0.00286, "mean_absolute_difference_as_percent_of_the_mean_size": 0.2, "mean_absolute_difference_in_changes_between_members_as_percent_of_their_mean_size": 0.8}, "rev-vdW-DF2 against r²SCAN+rVV10": {"on_each_member's_sign": {"agree": 7, "disagree": 0}, "on_each_pair's_order": {"agree": 18, "disagree": 0, "too_close_to_tell": 3}, "mean_difference": -0.0986, "mean_absolute_difference_as_percent_of_the_mean_size": 6.7, "mean_absolute_difference_in_changes_between_members_as_percent_of_their_mean_size": 21.2}, "PBE0-D3(BJ) against r²SCAN+rVV10": {"on_each_member's_sign": {"agree": 7, "disagree": 0}, "on_each_pair's_order": {"agree": 18, "disagree": 0, "too_close_to_tell": 3}, "mean_difference": 0.114, "mean_absolute_difference_as_percent_of_the_mean_size": 7.2, "mean_absolute_difference_in_changes_between_members_as_percent_of_their_mean_size": 6.1}}}, {"quantity": "a typical energy of reaction, in eV", "methods_and_checks": ["Plane-wave PAW DFT in VASP 6.6.1, at Γ, in periodic amorphous cells with no surface, which a learned potential quenched or annealed and DFT relaxed. The learned potential PET-MAD searched the bonds, and r²SCAN+rVV10 repeated a few. The other methods are single points at its structures. A molecule H–Y splits across a bond M–X, to give M–Y and X–H. It reacts, with no second one to help it, and energies have no zero-point term. A top is a path's highest saddle, and its barrier counts from the lowest minimum found before it, inside the film. A lowest value is among the few bonds that DFT repeated, and a typical one is a mean over about three near the potential's median. Energies over the free gas include the strain of making room in a cell of fixed volume, which a surface would spare, and which can outweigh the bonds' own energies in a dense film or for a large molecule. At a metal, Y usually ends among several cations, of which M is only one and needn't be the nearest, so a film's different bonds can give much the same products. In a silicate X may have no second Si, so that the reaction there cuts no bridge between two Si. These reactions missed our thin check against measurements: the lowest energies of reaction were about 1.1 eV (530%) too low, the measured ones lay between our lowest and typical ones, and one of three orders was wrong. In small molecules all four functionals put such tops about 0.2 eV (15%) under CCSD(T)'s, so their agreement doesn't bound the error. A typical value is also unsure by about 0.2 eV (11 to 27%), from the choice of bonds. In films with a metal, a harder search moved values by up to 0.4 eV (about half their size), and a large molecule's typical ones by far more."], "members": [{"member": "H₂", "note": "It's over 3 bonds. The potential found a path of this reaction's own at only 9 of 24 random bonds. A doubt at one of them: With the gas taken from the path's start, the film relaxes to a form 0.81 eV over its first, so energies over the bare film may be too high by as much, and the barrier off by as much.", "r²SCAN+rVV10": 0.63, "r²SCAN": 0.72, "rev-vdW-DF2": 0.65, "PBE0-D3(BJ)": 0.57}, {"member": "NH₃", "note": "It's over 3 bonds. The potential found a path of this reaction's own at only 5 of 24 random bonds. M and X stay bonded at 1 of them. A doubt at one of them: With the gas taken from the path's start, the film relaxes to a form 1.08 eV over its first, so energies over the bare film may be too high by as much, and the barrier off by as much.", "r²SCAN+rVV10": 1.74, "r²SCAN": 1.99, "rev-vdW-DF2": 1.83, "PBE0-D3(BJ)": 1.78}, {"member": "H₂O", "note": "It's over 3 bonds. The potential found a path of this reaction's own at only 10 of 24 random bonds. M and X stay bonded at 1 of them. A doubt at one of them: With the gas taken from the path's start, the film relaxes to a form 0.68 eV over its first, so energies over the bare film may be too high by as much, and the barrier off by as much.", "r²SCAN+rVV10": 0.82, "r²SCAN": 1.02, "rev-vdW-DF2": 0.94, "PBE0-D3(BJ)": 0.93}, {"member": "CH₃OH", "note": "It's over 3 bonds. The potential found a path of this reaction's own at only 6 of 24 random bonds. M and X stay bonded at 1 of them. A doubt at one of them: With the gas taken from the path's start, the film relaxes to a form 0.48 eV over its first, so energies over the bare film may be too high by as much, and the barrier off by as much.", "r²SCAN+rVV10": 1.13, "r²SCAN": 1.53, "rev-vdW-DF2": 1.28, "PBE0-D3(BJ)": 1.24}, {"member": "HF", "note": "It's over 3 bonds. The potential found a path of this reaction's own at only 8 of 24 random bonds.", "r²SCAN+rVV10": 0.25, "r²SCAN": 0.39, "rev-vdW-DF2": 0.31, "PBE0-D3(BJ)": 0.45}, {"member": "H₂S", "note": "It's over 3 bonds. The potential found a path of this reaction's own at only 5 of 24 random bonds. M and X stay bonded at 1 of them. A doubt at one of them: With the gas taken from the path's start, the film relaxes to a form 0.49 eV over its first, so energies over the bare film may be too high by as much, and the barrier off by as much.", "r²SCAN+rVV10": 0.79, "r²SCAN": 1.13, "rev-vdW-DF2": 0.79, "PBE0-D3(BJ)": 0.7}, {"member": "HCl", "note": "It's over 3 bonds. The potential found a path of this reaction's own at only 5 of 24 random bonds.", "r²SCAN+rVV10": 0.91, "r²SCAN": 1.19, "rev-vdW-DF2": 0.94, "PBE0-D3(BJ)": 0.86}], "agreement": {"margin": 0.1, "all methods": {"on_each_member's_sign": {"agree": 7, "disagree": 0}, "on_each_pair's_order": {"agree": 18, "disagree": 1, "too_close_to_tell": 2}}, "r²SCAN against r²SCAN+rVV10": {"on_each_member's_sign": {"agree": 7, "disagree": 0}, "on_each_pair's_order": {"agree": 18, "disagree": 0, "too_close_to_tell": 3}, "mean_difference": 0.243, "mean_absolute_difference_as_percent_of_the_mean_size": 27.1, "mean_absolute_difference_in_changes_between_members_as_percent_of_their_mean_size": 25.2}, "rev-vdW-DF2 against r²SCAN+rVV10": {"on_each_member's_sign": {"agree": 7, "disagree": 0}, "on_each_pair's_order": {"agree": 19, "disagree": 0, "too_close_to_tell": 2}, "mean_difference": 0.0671, "mean_absolute_difference_as_percent_of_the_mean_size": 7.5, "mean_absolute_difference_in_changes_between_members_as_percent_of_their_mean_size": 12.7}, "PBE0-D3(BJ) against r²SCAN+rVV10": {"on_each_member's_sign": {"agree": 7, "disagree": 0}, "on_each_pair's_order": {"agree": 19, "disagree": 0, "too_close_to_tell": 2}, "mean_difference": 0.0371, "mean_absolute_difference_as_percent_of_the_mean_size": 10.5, "mean_absolute_difference_in_changes_between_members_as_percent_of_their_mean_size": 24.5}}}]}